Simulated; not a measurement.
{"formula": "Mg2SeS", "space_group": "P-4m2", "property": "effective masses", "method": {"name": "r²SCAN without spin–orbit coupling or phonons, as the bare bands' conductivity masses, averaged over each edge's carriers at 300 K", "program": "The DFT code and BoltzTraP2 26.3.1", "known_error": "In our tests against HSE06 with spin–orbit coupling, r²SCAN's mean masses were 8% off for the electrons of 12 semiconductors and 13% off for the holes of nine, which were mostly too light."}, "notes": ["A carrier's mass is the harmonic mean over directions.", "The distance to the next band is the least at one k-point, among the states within 0.1 eV of the edge.", "Spin–orbit coupling splits a degenerate valence top, and can make the holes' density-of-states mass lighter.", "The remaining notes are on the crystal's structure and ground state.", "The gap in r²SCAN is typically 20 to 30% too narrow, by our tests."], "structure": {"cell": {"a": 4.106, "c": 5.797}, "sites": [["Mg", "2g", 0, 0.5, 0.2627], ["Se", "1a", 0, 0, 0], ["S", "1c", 0.5, 0.5, 0.5]], "relaxed_in": "r²SCAN", "starting_structure": "a calculated one from the Materials Project"}, "values": {"electron_mass_mₑ": 0.28, "electron_masses_by_direction_mₑ": {"in the ab plane": 0.29, "along c": 0.27}, "electron_density_of_states_mass_mₑ": 0.28, "effective_density_of_conduction_states_at_300_K_per_cm3": 3.7e+18, "conduction_bottom_at": "Γ", "distance_to_the_next_conduction_band_eV": 0.61, "hole_mass_mₑ": 1.2, "hole_masses_by_direction_mₑ": {"in the ab plane": 0.98, "along c": 2.4}, "hole_density_of_states_mass_mₑ": 4.9, "effective_density_of_valence_states_at_300_K_per_cm3": 2.7e+20, "valence_top_at": "Γ", "distance_to_the_next_valence_band_eV": 0.0}, "ground_state": {"method": "r²SCAN", "program": "dft", "energy_above_hull_meV_per_atom": 26, "magnetic_order": "none"}, "notes_on_the_results": {"notes": ["Two bands meet at the valence top."]}, "run_times": {"this_property": ["r²SCAN single point with band energies, 7 runs (4 atoms, 96 k-points): from 7 s (bands at 1 k-point) to 13 s (bands at 320 k-points) on 4 vCPUs (AMD EPYC), summing to 71 s.", "BoltzTraP2, band interpolation and Boltzmann transport (4 atoms, 4 bands, 748 irreducible k-points): 43 s on 4 vCPUs (AMD EPYC).", "Together these used 7.6 vCPU-minutes."]}}